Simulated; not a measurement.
{"formula": "MgZnS2", "space_group": "Pmn2_1", "property": "Seebeck coefficient against doping and temperature", "of": {"carriers": "electrons"}, "method": {"name": "Boltzmann equation at a constant relaxation time, on r²SCAN's bands with spin–orbit coupling", "program": "The DFT code and BoltzTraP2 26.3.1", "known_error": "In our only tests with gaps over 1 eV in r²SCAN, on three oxides and TiCoSb, whose gaps reach 2.2 eV, it fell short of all 14 measured coefficients, typically by a third."}, "notes": ["BoltzTraP2 interpolated the bands from 128 k-points that symmetry leaves distinct, and misses further points near the edges by about 1 meV.", "Each mass is that of one parabolic band with as many electrons and the same conductivity or Seebeck coefficient.", "The values without an axis are for grains of all orientations side by side.", "While one sign of carrier conducts, the coefficient depends on how the relaxation time changes with energy, and not on its length. The second set of values has scattering in proportion to the density of states, which in doped crystals missed measurements by more, nearly always falling short, and sometimes had the wrong sign.", "Doping only moves the Fermi level in the static crystal's bands, which is crude at 10²¹ per cm³. Phonon drag and polarons are left out, and whether the crystal can be so doped or so heated isn't calculated.", "The remaining notes are on the crystal's structure and ground state.", "The gap in r²SCAN is typically 20 to 30% too narrow, by our tests."], "caution": "Some of these results are doubtful; see the notes after them.", "structure": {"cell": {"a": 3.906, "b": 6.812, "c": 6.344}, "sites": [["Mg", "2a", 0, 0.0871, 0], ["Zn", "2a", 0, 0.4197, 0.4992], ["S", "2a", 0, 0.0943, 0.6158], ["S", "2a", 0, 0.427, 0.1282]], "relaxed_in": "r²SCAN", "starting_structure": "a calculated one from the Alexandria database"}, "values": {"net_doping_per_cm3": [1e+18, 1e+19, 1e+20, 1e+21], "seebeck_coefficient_microvolt_per_K": {"300 K": [-315, -137, -37, null], "600 K": [-406, -215, -72, null], "900 K": [-461, -268, -108, null]}, "seebeck_coefficient_with_scattering_by_density_of_states_microvolt_per_K": {"300 K": [-266, -99, -17, null], "600 K": [-353, -167, -35, null], "900 K": [-404, -212, -54, null]}, "seebeck_coefficient_by_axis_microvolt_per_K": {"a": {"300 K": [-316, -138, -38, null], "600 K": [-407, -217, -76, null], "900 K": [-465, -272, -116, null]}, "b": {"300 K": [-315, -137, -37, null], "600 K": [-406, -215, -73, null], "900 K": [-462, -268, -109, null]}, "c": {"300 K": [-314, -136, -35, null], "600 K": [-404, -213, -68, null], "900 K": [-456, -262, -97, null]}}, "conductivity_over_relaxation_time_1e18_per_ohm_m_s": {"300 K": [0.11, 1.1, 9.2, null], "600 K": [0.1, 1.0, 8.9, null], "900 K": [0.099, 0.97, 8.6, null]}, "conductivity_over_relaxation_time_by_axis_1e18_per_ohm_m_s": {"a": {"300 K": [0.12, 1.2, 10, null], "600 K": [0.12, 1.1, 10, null], "900 K": [0.11, 1.1, 10, null]}, "b": {"300 K": [0.1, 0.99, 8.4, null], "600 K": [0.096, 0.94, 8.2, null], "900 K": [0.091, 0.9, 7.9, null]}, "c": {"300 K": [0.11, 1.1, 8.7, null], "600 K": [0.1, 1.0, 8.4, null], "900 K": [0.095, 0.93, 7.9, null]}}, "fermi_level_above_the_conduction_band_bottom_eV": {"300 K": [-0.03, 0.06, 0.28, null], "600 K": [-0.11, 0.02, 0.27, null], "900 K": [-0.22, -0.03, 0.25, null]}, "conductivity_mass_in_electron_masses": {"300 K": [0.26, 0.26, 0.31, null], "600 K": [0.27, 0.27, 0.31, null], "900 K": [0.29, 0.29, 0.33, null]}, "seebeck_mass_in_electron_masses": {"300 K": [0.25, 0.25, 0.26, null], "600 K": [0.25, 0.25, 0.27, null], "900 K": [0.26, 0.26, 0.28, null]}, "highest_power_factor_over_relaxation_time_1e10_W_per_m_K2_s": {"300 K": 2.0, "600 K": 5.5, "900 K": 12}, "doping_at_that_power_factor_per_cm3": {"300 K": 1e+19, "600 K": 3e+19, "900 K": 3e+20}, "seebeck_coefficient_at_that_power_factor_microvolt_per_K": {"300 K": -130, "600 K": -135, "900 K": -75}, "with_a_coefficient_of_at_least_100_microvolt_per_K": {"highest_power_factor_over_relaxation_time_1e10_W_per_m_K2_s": {"900 K": 10}, "doping_at_that_power_factor_per_cm3": {"900 K": 7e+19}, "seebeck_coefficient_at_that_power_factor_microvolt_per_K": {"900 K": -129}}, "gap_of_these_bands_eV": 3.31}, "ground_state": {"method": "r²SCAN", "program": "dft", "energy_above_hull_meV_per_atom": 26, "magnetic_order": "none"}, "notes_on_the_results": {"notes": ["The bands have a gap of 3.31 eV, against a gap of 3.32 eV without spin–orbit coupling.", "Within 0.3 eV of their bottom, the conduction bands have minima at Γ (one valley).", "A null Seebeck coefficient at one doping is where the Fermi level would lie over 0.5 eV beyond the gap, which wasn't calculated.", "The highest power factor is sought among the dopings of 10¹⁷ to 10²¹ per cm³ that give the coefficient the carriers' own sign, and leave the Fermi level within 0.5 eV of the gap. At 900 K it is still rising at one of those limits. At 900 K its coefficient is under 100 μV/K in size, so the carriers' own conduction of heat would leave a poor thermoelectric."]}, "run_times": {"this_property": ["r²SCAN+SOC single point with band energies, 3 runs (8 atoms, 54 k-points): from 12 s (bands at 29 k-points) to 16 s (bands at 67 k-points) on 16 vCPUs (Intel Xeon), summing to 43 s.", "BoltzTraP2, band interpolation and Boltzmann transport (8 atoms, 18 bands, 128 irreducible k-points): 6 s on 4 vCPUs (AMD EPYC).", "BoltzTraP2, band interpolation and search for valleys (8 atoms, 18 bands, 128 irreducible k-points): 3 s on 4 vCPUs (AMD EPYC).", "Together these used 12 vCPU-minutes."]}}